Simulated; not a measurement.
{"fragment": "OOH", "formula": "HO2", "covered_by": "C6H6*, 3 in the cell, or 1.7 a nm²", "abbreviations": {"C6H6": "benzene, C6H6"}, "face": "Mo(110)", "about": "Part of a network of reactions for the thermal atomic layer deposition of Mo on itself. The slab was cut from the crystal at rev-vdW-DF2's lattice (a = 3.149 Å), and is 6.7 Å thick, with its lowest 50% of atoms held. In rev-vdW-DF2's tests of this slab with Cl, CO and an adatom, a finer k-mesh than the energies' moved an energy of adsorption by up to 0.03 eV (1.5%), a wider cell (where the site was the same) by 0.02 eV (0.8%), and more held layers by 0.02 eV (0.9%), where the percentages are of those energies' mean size. ", "method": "Plane-wave PAW DFT in our DFT code. rev-vdW-DF2 made the structures and vibrations, from starts that learned potentials proposed, and r²SCAN+rVV10, optB88-vdW and RPBE are single points on those structures. optB88-vdW is close kin to rev-vdW-DF2, so their agreement shows little. RPBE has no dispersion, so it binds large fragments too weakly, to the slab and to each other. A star marks what is adsorbed. Energies are electronic, with no zero-point energy unless they say so. PET-MAD ran with D3 dispersion. The layer's copies are spectators, and whatever the equation names is added to them. Every structure has that same count, which stay whole on the slab but are arranged anew, and its energy is taken against the layer alone, as its own search arranged it, which needn't be the lowest way. What is added can squeeze the spectators into the rest of a small cell, which can cost more than on a wide face at this coverage. Only a metal atom that is added, bare or in a complex, may bond to spectators, and not if one of its ligands is their like. Any other bond to one counts as another species, and so as another step. Whether such a layer would form, or last at a process's temperature, isn't tested here.", "the_layer_alone_in_rev-vdW-DF2": {"copies_by_their_bonds": {"C to 1 Mo (×3); C to 2 Mo (×2); C to 3 Mo": 3}}, "known_errors": ["Against 9 binding energies of H, O and small molecules on Ru, Rh and Ir, derived from measurements, the mean absolute error was 0.33 eV (29% of the mean size) in rev-vdW-DF2, 0.49 (43%) in r²SCAN+rVV10, 0.33 (29%) in optB88-vdW and 0.29 (25%) in RPBE. In rev-vdW-DF2, all of them were too strong. RPBE's error is mostly that of NH₃ and two alkanes, which it binds too weakly or not at all. In rev-vdW-DF2, 7 differences between them of over 0.2 eV (0.61 on average) were 25% off, and 100% had the right sign. So rev-vdW-DF2 missed our pass mark (0.2 eV and 25%, with differences under 50% off and 85% right in sign). Trends between faces are barely tested. No measured case had a halogen, a precursor or a large ligand, or was on Mo or a compound.", "That check is of clean faces. Among spectators only two values were checked, water's binding among O on Ru and CO's barrier to burning among O on Rh (with 0.44 of a layer, against the measured 0.5), and the mean absolute error was 0.18 eV (20% of the mean size) in rev-vdW-DF2, 0.33 (37%) in r²SCAN+rVV10, 0.18 (21%) in optB88-vdW and 0.27 (30%) in RPBE. These are too few for a pass.", "A lower arrangement may exist. A fragment that is no step's reactant has seldom had such a start.", "Of 161 random states and tops on covered faces, a search twice as long from another seed found one lower by over 0.1 eV for 29 (18%), by 1.12 eV at most, and only a higher one for 25. It found one for 1 of the 2 that had none.", "In 14 random cases with no spin in the narrower cells, VASP's r²SCAN+rVV10 gave the saddles' heights over their two ends within 0.008 eV of this program's on average (1.0% of their mean size), and 0.04 eV at worst."], "outcome": "The learned potential PET-MAD found no minimum in which it and the layer both stay whole, with no bond between them that would count here as another species. So DFT didn't run it, which doesn't show that it can't bind.", "its_starts": "it broke up (55 starts); it bonded to a spectator (1 start)", "run_times": ["a search for a fragment's layers with the learned potential PET-MAD (172 atoms): 2,164 s on 16 vCPUs (Intel Xeon).", "anneals by molecular dynamics, and relaxations with a learned potential, and not DFT (136 atoms): 90 s on one shared H100.", "relaxations with a learned potential, and not DFT (136 atoms): 2 s on one shared H100.", "rev-vdW-DF2 relaxation of a slab in our DFT code, 4 runs (136 atoms): 226 to 452 s each on 16 vCPUs (AMD EPYC).", "rev-vdW-DF2 single point on a slab in our DFT code, with a search for lower electronic states (136 atoms): 576 s on 16 vCPUs (AMD EPYC).", "a search for a fragment's poses with the learned potential PET-MAD (103 atoms): 160 s on 16 vCPUs (AMD EPYC).", "a search for a fragment's poses among spectators with the learned potential PET-MAD (139 atoms): 483 s on 16 vCPUs (AMD EPYC)."]}